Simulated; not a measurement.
{"property": "XPS core-level shifts at a defect", "host": "α-Al₂O₃", "formula": "Al2O3", "space_group": "R-3c", "defect": "F on a site of O next to F on a site of O", "symbol": "F_O–F_O(0)", "charge": 0, "series": ["Core-level shifts of F in α-Al₂O₃", "Core-level shifts of the host's atoms around a guest on a site of O next to F on a site of O in α-Al₂O₃"], "method": "Every value is calculated by DFT, and not measured, in the plane-wave PAW program VASP 6.6.1. The cell has 190 sites, on a lattice from r²SCAN in our DFT code, with one mean-value k-point, a cutoff of 410 eV and the PAW files Al_GW, F and O. The start is the lowest state of this charge in an earlier search of many sites, shapes and spins, in r²SCAN and HSE06. Its relaxation is in the meta-GGA r²SCAN, as a closed shell. That state's bonds, charges and core levels are used to choose at most three atoms, within 5.5 Å of the defect. On that structure, r²SCAN, the screened hybrid HSE06 and the GGA PBEsol give each one's binding energy as the difference of two total energies (ΔSCF), without and with a whole core hole. Its electron leaves the cell, the valence electrons relax, and the atoms and the other core electrons are held. The hole has no spin, and there is no spin–orbit coupling. Such an energy holds a constant of the PAW file, so only its shift is given, from a reference in the same supercell. Our own code aligns each cell with the perfect one by its far atoms' core levels, and takes out the potential of a charged defect's images, as Kumagai and Oba's point charges (Phys. Rev. B 89, 195205) in the crystal's calculated static permittivity. Bader charges are from critic2, with the smooth valence density summed in the whole density's basins, so they can differ from all-electron ones. The warm-ups start from neutral atoms' density, which in a charged cell draws a harmless warning from VASP's mixer (BRMIX).", "definitions": "A positive shift is to a higher binding energy. It's that between two peaks of one sample, with one Fermi level, in the limit of few defects. A defect that moves the Fermi level also moves all the peaks together, which isn't counted. A charged defect's own potential is counted, with no screening by free carriers or by a nearby defect of the other sign. The initial-state part is from the Kohn–Sham core level in the ground state, and the screening part is the rest, which is negative where the electrons screen the hole better than at the reference. The final state is the one that an SCF with a closed shell reached, and there are no satellites, widths or intensities. Few atoms lie beside a dilute defect, so a shift doesn't show that its peak could be seen. A small v is a vacancy.", "lab_check": "This method missed its lab check, whose mark was a mean miss of 25%. On 36 shifts of a host's atom with one or two known bonds changed, r²SCAN's mean miss was 0.63 eV, or 56% of the measured shifts' mean size (59% in HSE06 and 52% in PBEsol). Of the 34 that were measured at 0.3 eV or more, it gave 33 the right sign and 1 almost no shift, but it gave the smaller shift of Si–H in silicon the wrong sign. All are lines of O, C, Si, Ge or As, so no metal's line was checked, and none was measured at a lone defect in a bulk crystal. They are of the same bond at a surface, at an interface or in a film, where its strain, screening and charge differ. Our shift was too large in 13 of the 14 where our defect was charged (mostly O–H), and too small in 15 of the 22 where it was neutral. On 6 shifts between two forms of a guest, mostly in heavily doped or implanted samples, r²SCAN's mean miss was 2.55 eV (89%), with every sign right. Most of that miss is from two shifts in SiO₂ between forms of opposite charge, which it made about 2.5 times too large.", "known_error": "In our tests in r²SCAN, a cell about twice as large moved 35 shifts at 16 charged defects by a mean 0.02 eV (1.5% of their mean size) and at most 0.08, and 12 shifts at 6 neutral ones by a mean 0.04 eV (6%) and at most 0.15, at a deep defect in silicon. A cutoff of 600 eV with harder PAW files for the light elements moved 20 shifts by a mean 0.01 eV (0.7%). Like atoms' core levels in the perfect cells differ by up to 0.04 eV, and mostly by under 0.01, so a shift of under 0.1 eV means little. Searching 61 defects again, with three times the random moves, found a lower state at 7 of their 183 stable charges (4%).", "notes": ["In our tests on a few gas molecules, the frozen core of this PAW file for Al put two Al 2p shifts a mean 0.15 eV (12%) off all-electron ΔSCF's in PySCF."], "lines": [{"line": "F 1s", "atom": "F1", "which": "the defect's own F", "neighbours_in_r²SCAN": "2 Al at 1.74 to 1.82 Å", "against": "the line of F_O(+1) in the same crystal", "shift_eV": {"r²SCAN": -2.1, "HSE06": -2.07, "PBEsol": -1.96}, "agreement_between_methods": "The three methods agree on the sign. They span 0.14 eV, or 7% of their mean size.", "parts_in_r²SCAN_eV": {"initial_state": -2.06, "screening": -0.04}, "alignment_and_images_included_in_r²SCAN_eV": -0.34, "reference_sites_in_r²SCAN": [{"neighbours": "4 Al at 1.94 to 2.18 Å", "Bader_charge_e": -0.94}]}, {"line": "Al 2p", "atom": "Al12", "which": "the Al whose bonds the defect changes most, or one of several such, which is on or near a site of its own, 2.4 Å from the nearest part of the defect", "neighbours_in_r²SCAN": "4 O at 1.86 to 2.06 Å and 1 F at 2.41 Å", "against": "the line of Al in the perfect crystal", "shift_eV": {"r²SCAN": -1.66, "HSE06": -1.58, "PBEsol": -1.4}, "agreement_between_methods": "The three methods agree on the sign. They span 0.26 eV, or 17% of their mean size.", "parts_in_r²SCAN_eV": {"initial_state": -0.93, "screening": -0.73}, "alignment_and_images_included_in_r²SCAN_eV": 0.01, "reference_sites_in_r²SCAN": [{"neighbours": "6 O at 1.86 to 1.97 Å", "Bader_charge_e": 2.51}]}, {"line": "O 1s", "atom": "O17", "which": "of the O at and around the defect, the one with the largest initial-state shift, which is on or near a site of its own, 3.1 Å from the nearest part of the defect", "neighbours_in_r²SCAN": "4 Al at 1.79 to 2.06 Å", "against": "the line of O in the perfect crystal", "shift_eV": {"r²SCAN": -1.04, "HSE06": -1.07, "PBEsol": -0.96}, "agreement_between_methods": "The three methods agree on the sign. They span 0.11 eV, or 11% of their mean size.", "parts_in_r²SCAN_eV": {"initial_state": -0.65, "screening": -0.39}, "alignment_and_images_included_in_r²SCAN_eV": 0.01, "reference_sites_in_r²SCAN": [{"neighbours": "4 Al at 1.86 to 1.97 Å", "Bader_charge_e": -1.67}]}], "structure_in_r²SCAN": {"shape": "One F lies 0.66 Å from a 4-fold site of O, with 2 Al at 1.74 to 1.82 Å. One F lies 0.66 Å from a 4-fold site of O, with 2 Al at 1.74 to 1.82 Å. Those two atoms are 3.80 Å apart.", "largest_force_eV_per_Å": 0.04, "triplet_above_the_closed_shell_at_this_structure_and_k_point_eV": 3.13, "nearest_and_most_shifted_atoms": {"columns": "atom, x, y and z (Å from the defect's middle), and initial-state shift (eV; Al 2p, F 1s and O 1s) from its own site in the perfect crystal, or for one of the defect's own atoms from its reference", "rows": ["F1 1.642 0.944 0.132 -2.06", "F2 -1.641 -0.944 -0.131 -2.07", "Al3 2.095 2.258 -0.915 +0.08", "Al4 -3.002 -0.678 0.921 +0.08", "Al5 1.976 -0.676 0.896 +0.39", "Al6 -0.403 -2.044 -0.892 +0.38", "O7 -3.646 -2.182 0.045 -0.17", "O8 3.717 2.066 -0.037 -0.17", "O9 -1.894 -2.057 -2.225 -0.14", "O10 2.730 0.611 2.229 -0.13", "Al11 -0.430 0.788 -1.275 -0.93", "Al12 -0.465 0.768 1.284 -0.93", "O13 -1.358 -3.402 -0.017 -0.04", "O14 3.632 -0.527 0.021 -0.04", "O15 2.714 0.883 -2.182 +0.05", "O16 -2.119 -1.903 2.187 +0.06", "O17 -1.254 2.177 0.003 -0.65", "Al18 -2.842 2.141 -0.829 -0.18", "O19 2.706 3.437 -2.190 +0.21", "O20 -4.328 -0.620 2.198 +0.21"]}, "references": {"F_O(+1)": "One F lies on a 4-fold site of O, with 4 Al at 1.94 to 2.18 Å."}, "primitive_cell_Å": ["-4.7596 0.0000 0.0000", "2.3798 -4.1219 0.0000", "-2.3798 1.3740 4.3321"], "supercell_matrix": [[-2, -3, -1], [0, 2, -1], [3, 0, -1]], "nearest_image_Å": 12.7}, "run_times": ["r²SCAN relaxation in VASP, with core levels and a triplet's single point, 2 runs (190 atoms): 411 to 535 s each on 16 vCPUs (AMD EPYC).", "r²SCAN relaxation of the perfect cell in VASP, with core levels and Bader charges (190 atoms): 284 s on 16 vCPUs (AMD EPYC).", "r²SCAN single point in VASP, and its Bader charges in critic2, 3 runs (190 atoms): 226 s each on 16 vCPUs (AMD EPYC, Intel Xeon).", "r²SCAN single points without a core hole and with each, in VASP, from a semilocal warm-up, 4 runs (190 atoms): 305 to 692 s each on 16 vCPUs (AMD EPYC, Intel Xeon).", "HSE06 single point without a core hole, in VASP, from a semilocal warm-up, 3 runs (190 atoms): 828 to 1,033 s each on 16 vCPUs (AMD EPYC, Intel Xeon).", "HSE06 single point with a core hole, in VASP, from a semilocal warm-up, 6 runs (190 atoms): 914 to 1,274 s each on 16 vCPUs (AMD EPYC, Intel Xeon).", "PBEsol single points without a core hole and with each, in VASP, from a semilocal warm-up, 4 runs (190 atoms): 177 to 491 s each on 16 vCPUs (AMD EPYC, Intel Xeon).", "PBEsol single point without a core hole, in VASP, from a semilocal warm-up (190 atoms): 63 s on 16 vCPUs (Intel Xeon)."]}